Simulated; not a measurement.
{"formula": "BiIn3Te6", "space_group": "P2_1/m", "property": "point defect", "of": {"defect": "Sn on Bi's site"}, "method": {"name": "HSE06 supercell at one k-point, with the atoms held where r²SCAN+rVV10 left them after a search in PBEsol, and corrected for its size", "program": "VASP 6.6.1, with our DFT code for the band gap and the permittivities, and pydefect 0.10.1 for the correction", "known_error": "Twenty donors' levels were 0.13 eV from measured ones on average, but the eight deeper than 0.1 eV were 0.3 off and the worst 1.2; those tests had no host whose gap r²SCAN closes."}, "notes": ["Charges from +1 to −1 were calculated, in a supercell of 60 atoms whose images lie 12.5 Å apart. There, at one mean-value k-point, away from Γ, VASP relaxed eight defect structures with PBEsol, and then, with r²SCAN+rVV10, the best at each charge that the defect held. A relaxation stops, often at its first step in the second functional, once it is predicted to gain under 4 meV more in the first or 8 meV in the second, and that gain is counted. One that runs out of steps may have up to 50 meV left. The size correction (after Kumagai and Oba) uses a static permittivity of 19 to 107 by axis, from our DFT code's perturbation theory with r²SCAN. That functional gives this crystal a direct gap of only 0.51 eV, so the permittivity is a rough one, from a coarse k-mesh that avoids the points of high symmetry.", "Only the nearest neighbours are listed, so longer bonds may be left out.", "The remaining notes are on the crystal's structure and ground state.", "Without spin–orbit coupling, the gap in r²SCAN+rVV10 of a compound of Pb, Bi or Po can be far wider than the real one, as it is in PbTe and Bi₂Te₃."], "caution": "Some of these results are doubtful; see the notes after them.", "structure": {"cell": {"a": 12.458, "b": 4.265, "c": 13.889, "beta": 116.92}, "sites": [["Bi", "2e", 0.2268, 0.25, 0.2398], ["In", "2e", 0.2086, 0.25, 0.9373], ["In", "2e", 0.4576, 0.25, 0.6641], ["In", "2e", 0.8454, 0.25, 0.3108], ["Te", "2e", 0.0066, 0.25, 0.7225], ["Te", "2e", 0.2067, 0.25, 0.5665], ["Te", "2e", 0.4352, 0.25, 0.1875], ["Te", "2e", 0.6366, 0.25, 0.5903], ["Te", "2e", 0.6503, 0.25, 0.1016], ["Te", "2e", 0.8723, 0.25, 0.961]], "relaxed_in": "r²SCAN+rVV10", "starting_structure": "a calculated one from the Alexandria database"}, "values": {"host_band_gap_eV": 0.24, "stable_charges": [0, -1], "transition_levels": [{"charges": "0/-1", "above_valence_band_eV": null, "below_conduction_band_eV": null}]}, "ground_state": {"method": "r²SCAN+rVV10", "program": "our DFT code", "energy_above_hull_meV_per_atom": 69, "magnetic_order": "none"}, "notes_on_the_results": {"notes": ["VASP then ran HSE06 on three of the defect's structures and on the perfect cell, with the atoms held. Those are the states that were stable in r²SCAN or might become so, and the hybrid hasn't tested any other charge. The valence-band top is the perfect cell's highest level, moved by r²SCAN's step from its k-point to the true top, and the gap of 0.2 eV is HSE06's by our DFT code. Spin–orbit coupling is left out, and may narrow that gap by up to about 1 eV.", "A carrier is widely spread in the hybrid. In so small a cell its exchange with itself and the size correction then make its level too deep, so that isn't settled. In our tests such acceptors came out 0.15 to 0.35 eV deeper than measured.", "A charge of +1 isn't counted, since its last carriers are probably the band's own, which only so small a cell holds near the defect.", "As the Fermi level rises through the gap, the defect's charge seems to go from +1 to 0, then −1. (+1/0) isn't settled, and came out 0.07 eV above the valence-band top and 0.17 eV below the conduction-band bottom. (0/−1) isn't settled, and came out 0.13 eV above the valence-band top and 0.11 eV below the conduction-band bottom.", "Counting from the valence-band top, the study from r²SCAN+rVV10's energies, in the same gap, has (0/−1) not settled.", "At a charge of −1, it has 5 Te at 2.98 to 3.30 Å, where Bi had 5 Te at 3.00 to 3.28 Å. At a charge of 0, with one unpaired electron and 77% of the atoms' spin on six Te, it has 5 Te at 2.99 to 3.33 Å, where Bi had 5 Te at 3.00 to 3.28 Å. At a charge of +1, it has 5 Te at 3.02 to 3.39 Å, where Bi had 5 Te at 3.00 to 3.28 Å.", "At a charge of +1 a carrier has a wide orbital, which in so small a cell gains up to 0.07 eV too much by exchange with itself, so it may be bound that much less.", "Not every starting structure settled in the search for a distortion that traps a hole at a charge of −1, so a lower state at a charge of 0 may have been missed.", "The remaining notes are on the crystal's structure and ground state.", "Spin–orbit coupling takes the ground state's density of states at the Fermi level from 0.00 to 0.02 per eV per atom."]}, "run_times": {"this_property": ["Our DFT code, r²SCAN single point (20 atoms, 18 k-points): 22 s on 4 vCPUs (AMD EPYC).", "Our DFT code, r²SCAN single point (20 atoms, 70 k-points): 16 s on 16 vCPUs (AMD EPYC).", "Our DFT code, r²SCAN single point with band energies, 4 runs (20 atoms, 40 k-points): from 16 s (bands at 15 k-points) to 37 s (bands at 83 k-points) on 16 vCPUs (AMD EPYC), summing to 91 s.", "Our DFT code, HSE06 single point with band energies, 5 runs (20 atoms, 18 k-points): from 5.8 min (bands at 10 k-points) to 11 min (bands at 6 k-points) on 32 vCPUs, summing to 41 min.", "Our DFT code, r²SCAN single point with band energies (20 atoms, 48 k-points, bands at 4 k-points): 16 s on 16 vCPUs (AMD EPYC).", "Our DFT code, r²SCAN DFPT permittivity and Born charges with their ground state (20 atoms, 15 k-points): 6.9 min on 16 vCPUs (AMD EPYC).", "Our DFT code, r²SCAN DFPT Γ-point phonons with their ground state (20 atoms, 15 k-points): 40 min on 16 vCPUs (AMD EPYC).", "pydefect, finite-size charge corrections, 10 runs: 2 to 3 s each on 4 vCPUs, summing to 28 s.", "Its runs, timed or not, include those on the perfect crystal, and the semilocal search for the defect's structures."]}}